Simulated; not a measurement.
{"material": "amorphous Ga₀.₈Ba₀.₂O₁.₄ on InAs", "family": "amorphous insulators on silicon, germanium and other cubic channels", "design": {"channel": "InAs", "host": "Ga", "guest": "Ba", "share": 0.2, "nitrogen": 0}, "what": "one periodic stack of amorphous Ga₀.₈Ba₀.₂O₁.₄ and InAs(001), with two interfaces", "formula": "Ba14Ga56In48As40O110", "method": "A stack is periodic, with two abrupt interfaces on InAs(001), and has no native oxide, interlayer, hydrogen or fixed charge. Both of the channel's faces end in In. The insulator has just enough extra anions to take the electrons of the faces' cut bonds. The insulator was melted and quenched between the faces by the learned potential PET-MAD, with every mass set to 25 u, under restraints that keep the channel whole, its back bonds free of anions, the anions apart and the film unpolarised. Then r²SCAN relaxed it for up to about eight steps at one k-point, with the channel's inner planes held, and lined up the two sides by the potentials at their atoms. The insulator's edges are medians over 6 cells of the glass alone, which PET-MAD quenched and r²SCAN relaxed. They are from PBE0 with 1/ε∞ of exact exchange, in one snapshot of PET-MAD's zero-point and 300 K vibrations. The channel's edges are HSE06's at r²SCAN's lattice, with the valence edge raised as spin–orbit coupling raises r²SCAN's. The code is our DFT code, but for the channel's lattice and spin–orbit shift and the glass's ε∞, which are VASP's.", "check_against_measurements": {"summary": "This method failed its check, against internal photoemission from one group on 12 channels and photoemission from seven groups on silicon. Between channels, a change in the insulator's conduction edge over the channel's valence edge was 0.68 eV off (root mean square), where 0.5 was allowed and predicting no change gives 0.70. A change of insulator was 0.69 eV off for electrons, against 0.64, and 0.87 for holes, against 0.92. Without silica, both were about twice as far off as predicting no change. Against internal photoemission, the conduction edges of insulators other than silica lay 0.5 eV too low on silicon, on average, and 0.5 eV too high on germanium. Barriers for holes were 0.7 eV too high on average, and Al₂O₃'s and HfO₂'s on silicon 0.9 to 2.3 eV too high. Nine of the alloy channels weren't compared, SiGe among them. The channel's gap, which the barrier for electrons subtracts, is unchecked, as are the density, the permittivity and the bonds.", "properties": {}}, "caveats": ["The potential feels no long-range field, and it sets where the ions near the interface end up, and so the interface's dipole. Melting eight pairs again in r²SCAN moved their mean barriers by up to 0.7 eV, and the standard errors leave that out.", "A stack has a gap if r²SCAN gives it over 0.3 eV at its one k-point. The others are averaged in, and the mean is unsound if they are the majority.", "By our own rule, a cell is partly crystallised if its cations' strongest Bragg peak is over half a perfect crystal's. Glassy ones have 0.15 to 0.4 of it, and some lie between.", "The hybrid's gaps of these glasses can miss those of real films by about 2 eV either way. Silica's is 9.9 eV against a measured 8.9 (Afanas'ev and Stesmans, 2000)."], "this_stack": {"electron_barrier_ev": 1.934, "hole_barrier_ev": 3.115, "r2scan_gap_at_one_k_point_ev": 1.315}, "mean_of_all_stacks": {"electron_barrier_ev": 1.84, "hole_barrier_ev": 3.207, "percent_with_a_gap": 100.0}, "partly_crystallised": false, "strongest_bragg_peak_of_the_cations": 0.106, "mean_atom_of_the_channel_faces": {"bonds_to_insulator_anions": 2.375, "bonds_to_insulator_cations": 0.375, "bonds_along_the_face": 0.0, "share_with_under_four_bonds": 0.0}, "largest_force_left_ev_angstrom": 0.067, "quench_ps": 13.8, "structure_from_learned_potential": {"lattice_angstrom": [[12.219, 0.0, 0.0], [0.0, 12.219, 0.0], [0.0, 0.0, 35.214]], "sites_fractional": [["In", 0.9999, 0.0303, 0.4338], ["In", 0.2322, 0.269, 0.4333], ["In", 0.9972, 0.5322, 0.4391], ["In", 0.235, 0.7481, 0.4209], ["In", 0.5117, 0.0283, 0.4325], ["In", 0.7426, 0.2584, 0.4441], ["In", 0.4753, 0.4827, 0.4264], ["In", 0.7545, 0.7752, 0.4323], ["As", 0.1106, 0.3944, 0.3901], ["As", 0.3658, 0.1376, 0.3928], ["As", 0.1155, 0.8937, 0.3887], ["As", 0.3776, 0.6299, 0.3853], ["As", 0.6252, 0.3697, 0.3916], ["As", 0.8646, 0.1415, 0.3909], ["As", 0.6215, 0.8895, 0.3894], ["As", 0.8654, 0.6323, 0.392], ["In", 0.0004, 0.2543, 0.3479], ["In", 0.2539, 0.0057, 0.3467], ["In", 0.9983, 0.7514, 0.3474], ["In", 0.2465, 0.4978, 0.3459], ["In", 0.499, 0.2487, 0.347], ["In", 0.7555, 0.0071, 0.3469], ["In", 0.5064, 0.7581, 0.3456], ["In", 0.7486, 0.4985, 0.3478], ["As", 0.125, 0.125, 0.3036], ["As", 0.375, 0.375, 0.3036], ["As", 0.125, 0.625, 0.3036], ["As", 0.375, 0.875, 0.3036], ["As", 0.625, 0.125, 0.3036], ["As", 0.875, 0.375, 0.3036], ["As", 0.625, 0.625, 0.3036], ["As", 0.875, 0.875, 0.3036], ["In", 0.0, 0.0, 0.2602], ["In", 0.25, 0.25, 0.2602], ["In", 0.0, 0.5, 0.2602], ["In", 0.25, 0.75, 0.2602], ["In", 0.5, 0.0, 0.2602], ["In", 0.75, 0.25, 0.2602], ["In", 0.5, 0.5, 0.2602], ["In", 0.75, 0.75, 0.2602], ["As", 0.125, 0.375, 0.2169], ["As", 0.375, 0.125, 0.2169], ["As", 0.125, 0.875, 0.2169], ["As", 0.375, 0.625, 0.2169], ["As", 0.625, 0.375, 0.2169], ["As", 0.875, 0.125, 0.2169], ["As", 0.625, 0.875, 0.2169], ["As", 0.875, 0.625, 0.2169], ["In", 0.0, 0.25, 0.1735], ["In", 0.25, 0.0, 0.1735], ["In", 0.0, 0.75, 0.1735], ["In", 0.25, 0.5, 0.1735], ["In", 0.5, 0.25, 0.1735], ["In", 0.75, 0.0, 0.1735], ["In", 0.5, 0.75, 0.1735], ["In", 0.75, 0.5, 0.1735], ["As", 0.125, 0.125, 0.1301], ["As", 0.375, 0.375, 0.1301], ["As", 0.125, 0.625, 0.1301], ["As", 0.375, 0.875, 0.1301], ["As", 0.625, 0.125, 0.1301], ["As", 0.875, 0.375, 0.1301], ["As", 0.625, 0.625, 0.1301], ["As", 0.875, 0.875, 0.1301], ["In", 0.0043, 0.9983, 0.0857], ["In", 0.2471, 0.2533, 0.0847], ["In", 0.0032, 0.4927, 0.0855], ["In", 0.2544, 0.7466, 0.0861], ["In", 0.5048, 0.9968, 0.0867], ["In", 0.7526, 0.2511, 0.0844], ["In", 0.5001, 0.4953, 0.0851], ["In", 0.7513, 0.7495, 0.0881], ["As", 0.1235, 0.3732, 0.0376], ["As", 0.377, 0.1205, 0.0447], ["As", 0.1371, 0.8771, 0.0424], ["As", 0.3731, 0.6194, 0.0403], ["As", 0.6262, 0.3745, 0.0394], ["As", 0.8843, 0.1241, 0.0401], ["As", 0.6322, 0.8727, 0.0438], ["As", 0.8741, 0.6242, 0.0458], ["In", 0.0272, 0.2179, 0.9932], ["In", 0.2751, 0.9869, 0.9981], ["In", 0.0065, 0.7476, 0.0051], ["In", 0.2261, 0.5279, 0.9943], ["In", 0.5077, 0.2275, 0.0002], ["In", 0.7668, 0.9872, 0.0002], ["In", 0.5075, 0.7459, 0.0011], ["In", 0.7246, 0.5377, 0.0017], ["O", 0.7705, 0.2148, 0.5734], ["O", 0.3441, 0.6173, 0.8412], ["Ga", 0.0272, 0.682, 0.7342], ["O", 0.3424, 0.4009, 0.4505], ["O", 0.308, 0.0122, 0.9396], ["Ga", 0.1571, 0.4374, 0.7387], ["O", 0.1129, 0.5104, 0.5998], ["O", 0.3671, 0.9089, 0.5475], ["O", 0.7667, 0.5106, 0.946], ["Ga", 0.5394, 0.7772, 0.7575], ["O", 0.2894, 0.2919, 0.823], ["O", 0.6583, 0.5551, 0.5389], ["O", 0.0738, 0.363, 0.7739], ["Ba", 0.2121, 0.052, 0.6196], ["Ga", 0.8445, 0.1761, 0.531], ["O", 0.7298, 0.7078, 0.6541], ["Ga", 0.4251, 0.3765, 0.832], ["Ga", 0.1854, 0.2117, 0.767], ["O", 0.6227, 0.6507, 0.9732], ["O", 0.1147, 0.096, 0.8875], ["Ga", 0.8781, 0.9208, 0.4976], ["O", 0.3331, 0.7928, 0.8975], ["O", 0.1198, 0.1722, 0.8124], ["O", 0.8662, 0.2076, 0.481], ["Ga", 0.95, 0.2564, 0.8908], ["Ga", 0.8457, 0.8545, 0.9298], ["Ba", 0.9488, 0.8033, 0.6434], ["Ba", 0.1796, 0.3612, 0.6419], ["Ga", 0.0246, 0.0935, 0.6952], ["Ba", 0.5893, 0.8961, 0.5674], ["O", 0.6064, 0.7656, 0.7116], ["Ga", 0.2085, 0.1172, 0.9274], ["O", 0.2486, 0.3099, 0.7336], ["Ga", 0.2902, 0.6362, 0.7212], ["O", 0.3396, 0.4716, 0.6957], ["O", 0.5331, 0.3246, 0.6049], ["O", 0.3479, 0.6748, 0.6725], ["Ba", 0.8722, 0.2383, 0.6351], ["Ga", 0.6177, 0.9951, 0.7785], ["O", 0.9104, 0.6491, 0.5877], ["Ga", 0.2783, 0.2393, 0.5332], ["O", 0.4503, 0.316, 0.9553], ["O", 0.6213, 0.1094, 0.9801], ["O", 0.5456, 0.6821, 0.9003], ["O", 0.8832, 0.4295, 0.5608], ["Ga", 0.3466, 0.0251, 0.5167], ["O", 0.8575, 0.4052, 0.7232], ["O", 0.3658, 0.2338, 0.662], ["Ga", 0.3423, 0.9694, 0.7537], ["O", 0.6219, 0.1549, 0.6351], ["Ba", 0.9951, 0.4862, 0.9349], ["O", 0.9964, 0.8176, 0.7591], ["O", 0.7537, 0.9743, 0.9397], ["Ga", 0.8723, 0.9528, 0.5734], ["Ga", 0.2921, 0.4403, 0.4978], ["O", 0.2739, 0.7759, 0.479], ["O", 0.8983, 0.8568, 0.9781], ["O", 0.8325, 0.4638, 0.8042], ["Ga", 0.6828, 0.6264, 0.9204], ["O", 0.4053, 0.8626, 0.9783], ["Ba", 0.6624, 0.8019, 0.8502], ["O", 0.0894, 0.7294, 0.5359], ["O", 0.0867, 0.7463, 0.8344], ["O", 0.6968, 0.8678, 0.774], ["O", 0.0191, 0.9799, 0.4922], ["Ga", 0.8145, 0.1294, 0.7438], ["O", 0.9255, 0.6466, 0.6955], ["Ga", 0.9366, 0.4918, 0.6899], ["O", 0.0945, 0.1711, 0.452], ["Ga", 0.3953, 0.8186, 0.5049], ["Ga", 0.3757, 0.3241, 0.7049], ["O", 0.3817, 0.3731, 0.5326], ["O", 0.2147, 0.088, 0.5353], ["O", 0.4291, 0.9506, 0.4779], ["O", 0.122, 0.6429, 0.4489], ["O", 0.6669, 0.106, 0.7474], ["O", 0.1577, 0.7261, 0.7121], ["O", 0.4018, 0.6912, 0.7517], ["O", 0.8687, 0.8281, 0.5389], ["O", 0.948, 0.5842, 0.8688], ["O", 0.3591, 0.4882, 0.6113], ["O", 0.073, 0.9521, 0.6845], ["O", 0.0918, 0.6247, 0.9782], ["O", 0.6064, 0.1489, 0.4629], ["O", 0.6964, 0.5436, 0.8732], ["Ga", 0.4104, 0.6786, 0.8818], ["Ga", 0.3833, 0.169, 0.812], ["O", 0.2422, 0.4596, 0.9413], ["O", 0.8599, 0.9032, 0.4479], ["Ga", 0.8736, 0.4615, 0.5105], ["O", 0.899, 0.4539, 0.6405], ["O", 0.3228, 0.1164, 0.7664], ["O", 0.0665, 0.178, 0.6554], ["O", 0.606, 0.1526, 0.8941], ["O", 0.5582, 0.0991, 0.5523], ["Ga", 0.4101, 0.5392, 0.6565], ["Ga", 0.5147, 0.0578, 0.8662], ["O", 0.8694, 0.1125, 0.6963], ["Ga", 0.1676, 0.6749, 0.4971], ["O", 0.6169, 0.0173, 0.8295], ["O", 0.528, 0.3212, 0.6996], ["Ga", 0.5976, 0.6531, 0.5042], ["Ba", 0.2439, 0.665, 0.5858], ["O", 0.5264, 0.9551, 0.907], ["Ga", 0.3406, 0.3602, 0.9226], ["O", 0.0319, 0.9746, 0.8211], ["Ga", 0.3577, 0.8257, 0.6594], ["O", 0.4624, 0.4684, 0.7928], ["Ga", 0.0278, 0.2621, 0.4872], ["O", 0.5409, 0.5284, 0.4783], ["O", 0.428, 0.4102, 0.8822], ["Ba", 0.1407, 0.5331, 0.8292], ["Ga", 0.9484, 0.7352, 0.8564], ["O", 0.2264, 0.5546, 0.7592], ["O", 0.002, 0.1944, 0.5355], ["O", 0.5987, 0.3026, 0.5298], ["O", 0.4904, 0.7304, 0.5288], ["Ga", 0.8517, 0.6104, 0.7857], ["O", 0.789, 0.935, 0.6141], ["O", 0.0164, 0.9941, 0.5789], ["Ga", 0.5384, 0.1812, 0.5082], ["Ga", 0.5155, 0.2479, 0.6529], ["Ga", 0.7704, 0.713, 0.7056], ["O", 0.9035, 0.1266, 0.8675], ["O", 0.9876, 0.4058, 0.4797], ["O", 0.7832, 0.7365, 0.9081], ["Ga", 0.3959, 0.894, 0.9269], ["Ga", 0.0945, 0.8536, 0.7994], ["O", 0.5085, 0.2525, 0.8176], ["O", 0.2632, 0.2397, 0.9029], ["Ga", 0.3982, 0.366, 0.5842], ["Ba", 0.6793, 0.9761, 0.6759], ["O", 0.0775, 0.1207, 0.7438], ["O", 0.2911, 0.2538, 0.585], ["Ga", 0.9693, 0.5089, 0.5948], ["O", 0.3872, 0.1651, 0.5031], ["O", 0.5513, 0.6991, 0.8015], ["O", 0.4852, 0.9264, 0.7623], ["O", 0.0843, 0.4725, 0.6957], ["O", 0.8844, 0.2256, 0.7782], ["O", 0.2533, 0.5683, 0.517], ["O", 0.5026, 0.8306, 0.641], ["Ga", 0.0675, 0.055, 0.534], ["Ga", 0.9995, 0.0103, 0.871], ["Ga", 0.9242, 0.3748, 0.7692], ["O", 0.0654, 0.3372, 0.8699], ["Ga", 0.1725, 0.2365, 0.8579], ["O", 0.3171, 0.9161, 0.7029], ["Ga", 0.579, 0.7165, 0.6632], ["O", 0.9124, 0.6039, 0.498], ["Ga", 0.6273, 0.4349, 0.5088], ["Ba", 0.7142, 0.5319, 0.6065], ["O", 0.8299, 0.8515, 0.7095], ["Ga", 0.9989, 0.1, 0.7909], ["O", 0.2477, 0.8502, 0.6277], ["Ga", 0.4261, 0.6134, 0.7978], ["O", 0.154, 0.1167, 0.9761], ["Ga", 0.8276, 0.4894, 0.8591], ["O", 0.8124, 0.0253, 0.5307], ["Ga", 0.1682, 0.8786, 0.7143], ["Ga", 0.9433, 0.6946, 0.5388], ["O", 0.942, 0.8734, 0.8873], ["O", 0.1918, 0.3136, 0.4977], ["O", 0.8741, 0.0184, 0.7739], ["O", 0.7522, 0.6259, 0.7473], ["Ga", 0.6213, 0.2078, 0.582], ["O", 0.7546, 0.4073, 0.482], ["O", 0.8478, 0.7358, 0.8158], ["O", 0.9647, 0.2744, 0.9429], ["O", 0.5544, 0.5691, 0.6581], ["Ba", 0.6272, 0.4554, 0.7444], ["Ga", 0.6249, 0.0518, 0.9327], ["O", 0.6779, 0.759, 0.4828], ["Ba", 0.7273, 0.2033, 0.8326], ["O", 0.38, 0.0617, 0.8468], ["Ga", 0.8479, 0.8724, 0.7617], ["Ba", 0.6225, 0.3677, 0.9146], ["O", 0.8308, 0.3477, 0.8779], ["O", 0.9932, 0.5812, 0.7701], ["O", 0.2076, 0.8998, 0.7665]]}, "structure_after_r2scan": {"lattice_angstrom": [[12.219, 0.0, 0.0], [0.0, 12.219, 0.0], [0.0, 0.0, 35.214]], "sites_fractional": [["In", 0.9972, 0.0238, 0.4351], ["In", 0.2307, 0.263, 0.4349], ["In", 0.9977, 0.526, 0.4399], ["In", 0.2335, 0.7451, 0.4234], ["In", 0.5105, 0.0241, 0.4337], ["In", 0.7425, 0.2507, 0.4465], ["In", 0.4731, 0.4786, 0.4278], ["In", 0.7537, 0.7722, 0.4323], ["As", 0.1116, 0.3906, 0.3909], ["As", 0.3654, 0.1344, 0.3938], ["As", 0.1152, 0.8901, 0.39], ["As", 0.3766, 0.6289, 0.3871], ["As", 0.6245, 0.3656, 0.3933], ["As", 0.8638, 0.1392, 0.3922], ["As", 0.6201, 0.8876, 0.3899], ["As", 0.8657, 0.6284, 0.3927], ["In", 0.9989, 0.2528, 0.3485], ["In", 0.2525, 0.0035, 0.3474], ["In", 0.9969, 0.7494, 0.348], ["In", 0.2463, 0.4974, 0.3467], ["In", 0.498, 0.2479, 0.3478], ["In", 0.7541, 0.0063, 0.3475], ["In", 0.5043, 0.756, 0.3461], ["In", 0.7462, 0.4961, 0.3486], ["As", 0.125, 0.125, 0.3036], ["As", 0.375, 0.375, 0.3036], ["As", 0.125, 0.625, 0.3036], ["As", 0.375, 0.875, 0.3036], ["As", 0.625, 0.125, 0.3036], ["As", 0.875, 0.375, 0.3036], ["As", 0.625, 0.625, 0.3036], ["As", 0.875, 0.875, 0.3036], ["In", 0.0, 0.0, 0.2602], ["In", 0.25, 0.25, 0.2602], ["In", 0.0, 0.5, 0.2602], ["In", 0.25, 0.75, 0.2602], ["In", 0.5, 0.0, 0.2602], ["In", 0.75, 0.25, 0.2602], ["In", 0.5, 0.5, 0.2602], ["In", 0.75, 0.75, 0.2602], ["As", 0.125, 0.375, 0.2169], ["As", 0.375, 0.125, 0.2169], ["As", 0.125, 0.875, 0.2169], ["As", 0.375, 0.625, 0.2169], ["As", 0.625, 0.375, 0.2169], ["As", 0.875, 0.125, 0.2169], ["As", 0.625, 0.875, 0.2169], ["As", 0.875, 0.625, 0.2169], ["In", 0.0, 0.25, 0.1735], ["In", 0.25, 0.0, 0.1735], ["In", 0.0, 0.75, 0.1735], ["In", 0.25, 0.5, 0.1735], ["In", 0.5, 0.25, 0.1735], ["In", 0.75, 0.0, 0.1735], ["In", 0.5, 0.75, 0.1735], ["In", 0.75, 0.5, 0.1735], ["As", 0.125, 0.125, 0.1301], ["As", 0.375, 0.375, 0.1301], ["As", 0.125, 0.625, 0.1301], ["As", 0.375, 0.875, 0.1301], ["As", 0.625, 0.125, 0.1301], ["As", 0.875, 0.375, 0.1301], ["As", 0.625, 0.625, 0.1301], ["As", 0.875, 0.875, 0.1301], ["In", 0.006, 0.996, 0.086], ["In", 0.249, 0.2513, 0.0852], ["In", 0.0067, 0.4893, 0.0857], ["In", 0.2573, 0.7431, 0.0864], ["In", 0.5079, 0.9935, 0.0871], ["In", 0.7552, 0.2478, 0.085], ["In", 0.5032, 0.4921, 0.0855], ["In", 0.754, 0.7465, 0.0882], ["As", 0.1276, 0.3706, 0.0375], ["As", 0.3778, 0.1158, 0.0459], ["As", 0.1387, 0.8731, 0.0433], ["As", 0.3759, 0.6147, 0.041], ["As", 0.6287, 0.3695, 0.0402], ["As", 0.8866, 0.1213, 0.0405], ["As", 0.6354, 0.8699, 0.0439], ["As", 0.8776, 0.6202, 0.0463], ["In", 0.0323, 0.2122, 0.9945], ["In", 0.2789, 0.9799, 0.9996], ["In", 0.011, 0.742, 0.0058], ["In", 0.2307, 0.5247, 0.9942], ["In", 0.5108, 0.2198, 0.002], ["In", 0.7731, 0.9809, 0.0009], ["In", 0.5126, 0.7392, 0.0026], ["In", 0.7293, 0.5306, 0.003], ["O", 0.7754, 0.2078, 0.5781], ["O", 0.3446, 0.6039, 0.8438], ["Ga", 0.0325, 0.6692, 0.7365], ["O", 0.341, 0.3955, 0.4518], ["O", 0.3122, 0.0043, 0.9411], ["Ga", 0.1581, 0.4243, 0.7412], ["O", 0.111, 0.4974, 0.6028], ["O", 0.3709, 0.9037, 0.5482], ["O", 0.7712, 0.5018, 0.9473], ["Ga", 0.5446, 0.7639, 0.7606], ["O", 0.2954, 0.2804, 0.8251], ["O", 0.6622, 0.5483, 0.5394], ["O", 0.0749, 0.3497, 0.7759], ["Ba", 0.209, 0.0342, 0.6192], ["Ga", 0.8474, 0.1707, 0.5349], ["O", 0.7347, 0.6943, 0.6573], ["Ga", 0.4289, 0.3651, 0.834], ["Ga", 0.1902, 0.1945, 0.7677], ["O", 0.627, 0.6422, 0.9747], ["O", 0.1216, 0.0852, 0.8891], ["Ga", 0.8749, 0.9151, 0.4995], ["O", 0.3382, 0.7835, 0.8987], ["O", 0.1251, 0.1606, 0.8135], ["O", 0.8648, 0.2024, 0.4846], ["Ga", 0.9553, 0.246, 0.8921], ["Ga", 0.8484, 0.8462, 0.9307], ["Ba", 0.9456, 0.7858, 0.6458], ["Ba", 0.1787, 0.3435, 0.6429], ["Ga", 0.0271, 0.0742, 0.6971], ["Ba", 0.5861, 0.8891, 0.5708], ["O", 0.6083, 0.746, 0.7143], ["Ga", 0.2131, 0.1098, 0.9293], ["O", 0.2519, 0.2986, 0.7358], ["Ga", 0.2963, 0.6193, 0.7231], ["O", 0.3445, 0.4659, 0.6984], ["O", 0.5355, 0.3143, 0.6077], ["O", 0.3534, 0.6651, 0.6743], ["Ba", 0.8673, 0.228, 0.6423], ["Ga", 0.6181, 0.9817, 0.781], ["O", 0.9105, 0.6379, 0.5889], ["Ga", 0.28, 0.2289, 0.5348], ["O", 0.4539, 0.308, 0.9571], ["O", 0.6255, 0.1031, 0.9815], ["O", 0.5474, 0.6706, 0.9029], ["O", 0.8839, 0.4202, 0.5609], ["Ga", 0.3446, 0.0161, 0.5161], ["O", 0.8618, 0.3883, 0.7243], ["O", 0.3697, 0.2288, 0.6648], ["Ga", 0.3459, 0.9563, 0.7547], ["O", 0.6272, 0.147, 0.6392], ["Ba", 0.9985, 0.4785, 0.936], ["O", 0.0072, 0.8061, 0.7606], ["O", 0.757, 0.9665, 0.9403], ["Ga", 0.8744, 0.9422, 0.5756], ["Ga", 0.2939, 0.4305, 0.4999], ["O", 0.2744, 0.7658, 0.4815], ["O", 0.9018, 0.8511, 0.979], ["O", 0.8356, 0.4489, 0.8057], ["Ga", 0.6857, 0.6163, 0.922], ["O", 0.4061, 0.8532, 0.9801], ["Ba", 0.6635, 0.7918, 0.8528], ["O", 0.0888, 0.7171, 0.5381], ["O", 0.092, 0.7335, 0.8365], ["O", 0.6938, 0.8524, 0.777], ["O", 0.0168, 0.9719, 0.4935], ["Ga", 0.8184, 0.1076, 0.7474], ["O", 0.928, 0.6318, 0.6988], ["Ga", 0.9396, 0.4787, 0.6914], ["O", 0.0915, 0.1658, 0.4529], ["Ga", 0.3973, 0.8106, 0.5063], ["Ga", 0.379, 0.3183, 0.7077], ["O", 0.3829, 0.3631, 0.535], ["O", 0.2144, 0.0781, 0.535], ["O", 0.4229, 0.9411, 0.4769], ["O", 0.1211, 0.6379, 0.4505], ["O", 0.6702, 0.0922, 0.7505], ["O", 0.163, 0.7095, 0.7135], ["O", 0.4044, 0.6787, 0.754], ["O", 0.8682, 0.8197, 0.5403], ["O", 0.947, 0.5759, 0.8684], ["O", 0.3551, 0.4726, 0.6138], ["O", 0.0769, 0.9345, 0.6859], ["O", 0.0957, 0.6197, 0.9782], ["O", 0.6064, 0.1408, 0.4652], ["O", 0.6992, 0.5335, 0.8743], ["Ga", 0.4133, 0.6672, 0.8834], ["Ga", 0.3891, 0.1592, 0.8127], ["O", 0.248, 0.4545, 0.9416], ["O", 0.8545, 0.902, 0.4496], ["Ga", 0.8724, 0.4545, 0.5106], ["O", 0.8988, 0.4425, 0.6421], ["O", 0.3268, 0.1039, 0.7675], ["O", 0.0643, 0.1619, 0.6576], ["O", 0.6085, 0.1436, 0.8956], ["O", 0.5622, 0.0927, 0.5557], ["Ga", 0.4111, 0.5295, 0.6572], ["Ga", 0.5166, 0.0479, 0.8683], ["O", 0.8722, 0.0901, 0.6998], ["Ga", 0.1678, 0.6648, 0.499], ["O", 0.6183, 0.005, 0.8319], ["O", 0.5318, 0.3145, 0.703], ["Ga", 0.5986, 0.6456, 0.5051], ["Ba", 0.2411, 0.6502, 0.5881], ["O", 0.5287, 0.9463, 0.9093], ["Ga", 0.3453, 0.352, 0.9241], ["O", 0.0418, 0.9614, 0.8233], ["Ga", 0.3625, 0.815, 0.6611], ["O", 0.4639, 0.4577, 0.795], ["Ga", 0.0268, 0.2551, 0.489], ["O", 0.5377, 0.5207, 0.4803], ["O", 0.4345, 0.3997, 0.8839], ["Ba", 0.1436, 0.5182, 0.8316], ["Ga", 0.9528, 0.7268, 0.8568], ["O", 0.2289, 0.5408, 0.7616], ["O", 0.005, 0.1866, 0.5376], ["O", 0.6032, 0.2956, 0.5318], ["O", 0.494, 0.7246, 0.5304], ["Ga", 0.8564, 0.5956, 0.7873], ["O", 0.7936, 0.9219, 0.617], ["O", 0.0193, 0.9829, 0.58], ["Ga", 0.5415, 0.1734, 0.5112], ["Ga", 0.5195, 0.24, 0.6563], ["Ga", 0.7702, 0.6966, 0.7094], ["O", 0.9114, 0.1149, 0.8689], ["O", 0.9875, 0.3985, 0.4805], ["O", 0.7856, 0.7272, 0.9098], ["Ga", 0.3979, 0.8847, 0.9288], ["Ga", 0.1033, 0.8402, 0.8013], ["O", 0.5148, 0.2434, 0.8178], ["O", 0.2668, 0.2321, 0.9048], ["Ga", 0.3998, 0.3526, 0.5865], ["Ba", 0.6843, 0.9604, 0.6788], ["O", 0.0807, 0.1039, 0.7456], ["O", 0.2944, 0.2388, 0.5868], ["Ga", 0.9683, 0.4967, 0.5958], ["O", 0.3909, 0.1559, 0.5052], ["O", 0.5487, 0.69, 0.8058], ["O", 0.4875, 0.9137, 0.7638], ["O", 0.0869, 0.4557, 0.6975], ["O", 0.8873, 0.2093, 0.7801], ["O", 0.2522, 0.5576, 0.5192], ["O", 0.5092, 0.8231, 0.6444], ["Ga", 0.0671, 0.0461, 0.5349], ["Ga", 0.0075, 0.9983, 0.8728], ["Ga", 0.9268, 0.3577, 0.7705], ["O", 0.0703, 0.326, 0.8707], ["Ga", 0.1777, 0.2246, 0.8592], ["O", 0.3186, 0.9048, 0.7041], ["Ga", 0.5829, 0.7041, 0.665], ["O", 0.9103, 0.5973, 0.4986], ["Ga", 0.6273, 0.4276, 0.5098], ["Ba", 0.7149, 0.5184, 0.6069], ["O", 0.8315, 0.8331, 0.7155], ["Ga", 0.0039, 0.0848, 0.7933], ["O", 0.2552, 0.8372, 0.6282], ["Ga", 0.426, 0.602, 0.8001], ["O", 0.1578, 0.1094, 0.9778], ["Ga", 0.8293, 0.477, 0.8605], ["O", 0.8144, 0.0194, 0.5341], ["Ga", 0.1709, 0.8618, 0.7165], ["Ga", 0.9419, 0.6854, 0.5399], ["O", 0.9454, 0.8624, 0.8882], ["O", 0.1931, 0.3046, 0.4996], ["O", 0.876, 0.9998, 0.7791], ["O", 0.752, 0.6067, 0.7506], ["Ga", 0.6262, 0.199, 0.5857], ["O", 0.7533, 0.402, 0.4818], ["O", 0.8542, 0.7317, 0.814], ["O", 0.9698, 0.2664, 0.9438], ["O", 0.5545, 0.5607, 0.6547], ["Ba", 0.6359, 0.4282, 0.7528], ["Ga", 0.6276, 0.0436, 0.9344], ["O", 0.6751, 0.7515, 0.4822], ["Ba", 0.7338, 0.1869, 0.8353], ["O", 0.3835, 0.0533, 0.8479], ["Ga", 0.8511, 0.8505, 0.7681], ["Ba", 0.6274, 0.3564, 0.9172], ["O", 0.8349, 0.3364, 0.8796], ["O", 0.9978, 0.5692, 0.7725], ["O", 0.2151, 0.8851, 0.7683]]}, "definitions": "The barrier for holes is the channel's valence edge less the insulator's, and that for electrons is the insulator's conduction edge less the channel's. By our own rule, the glass's valence edge passes over one filled level for every 20 anions, which in oxides usually puts it 0.2 to 0.7 eV under the highest, and with nitrogen can put it further. Its conduction edge passes over up to as many empty levels that are spread over fewer than ten atoms.", "run_times": ["r²SCAN and HSE06 on the channel's crystal in our DFT code (8 atoms): 52 s on 16 vCPUs (AMD EPYC).", "melt, quench and vibrations of the glass with PET-MAD, 6 runs (120 atoms): 3,152 to 3,788 s each on 4 vCPUs (AMD EPYC).", "r²SCAN relaxation of the glass in our DFT code, 6 runs (120 atoms): 149 to 359 s each on 16 vCPUs (AMD EPYC, Intel Xeon).", "levels of the glass in our DFT code, once with HSE06 and twice with dielectric-dependent PBE0, 6 runs (120 atoms): 638 to 906 s each on 16 vCPUs (AMD EPYC, Intel Xeon).", "melt and quench of the insulator on the channel with PET-MAD, 10 runs (268 atoms): 581 to 1,419 s each on 16 vCPUs (AMD EPYC, Intel Xeon).", "r²SCAN relaxation of the stack in our DFT code, 10 runs (268 atoms): 473 to 859 s each on 16 vCPUs (Intel Xeon)."]}